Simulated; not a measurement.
{"material": "monolayer arsenene on Ti(10-10)", "family": "contacts to monolayer semiconductors", "design": {"channel": "arsenene", "contact": "Ti", "face": "(10-10)"}, "method": "r²SCAN+rVV10 with PAW at 420 eV and 0.1 eV of Gaussian smearing relaxes one sheet on a slab at least 6.5 Å thick, from a structure that the learned potential PET-MAD has chosen and relaxed. A metal's values are the mean of two thicknesses. The free sheet's band edges are HSE06's, with spin–orbit shifts from r²SCAN in VASP.", "check_against_measurements": {"summary": "Against published spectra of 18 monolayers on clean conductors (such as those of Bruix et al.), hole barriers were 0.20 eV off (root mean square, and 0.64 at worst), and the change from one channel to another 0.13 eV off, while three monolayer transistors' electron barriers (Xing et al. and Liu et al.) were 0.16 to 0.63 eV under the calculated ones. The change from one contact to another is much less sure: in those spectra it was 0.23 eV off, no better than predicting no change (0.20), and in devices, mostly of thicker flakes that were calculated as one sheet, it was 0.34 eV off against 0.42, a gain that rests on one laboratory's series, with only 5 of 14 large calculated changes measured at half their size or more. One more measured contact gave no result, as its relaxation didn't settle. A later comparison, with one spectrum each of MoSSe, WSSe, PtTe₂, phosphorene, arsenene and PbI₂ (such as that of Sakano et al.), was worse: their hole barriers were 0.38 eV off (0.73 for phosphorene), and a change of channel 0.41 eV, against 0.73 for predicting none. Beyond those, only the dichalcogenides of Mo and W, PtSe₂, InSe and GaSe were compared. The other properties, the metallic compounds and most of the other contacts weren't.", "properties": {"electron barrier": {"bar": "missed, with an error of 0.23 eV in a change of contact in spectra, against 0.20 for predicting no change, though it met the bar in devices and, over all the spectra, for a change of channel", "least_change_taken_as_resolved": "0.45 eV"}, "hole barrier": {"bar": "missed, with an error of 0.23 eV in a change of contact in spectra, against 0.20 for predicting no change, though it met the bar in devices and, over all the spectra, for a change of channel", "least_change_taken_as_resolved": "0.45 eV"}}, "failed": {"a barrier's change between two contacts, against spectra": "an error in a change of 0.23 eV, against a bar of 0.40 and 0.20 for predicting no change, though it beat that against devices"}}, "no_result": "The atoms were still rearranging after 58 steps of relaxation.", "run_times": ["starting structure from the learned potential PET-MAD, 2 runs (94 to 112 atoms): 134 to 140 s each on 16 vCPUs (AMD EPYC).", "r²SCAN+rVV10 relaxation in our DFT code, 2 runs (94 atoms): 3,456 to 3,631 s each on 16 vCPUs (AMD EPYC).", "r²SCAN+rVV10 relaxation in our DFT code, 3 runs (112 atoms): 1,826 to 2,890 s each on 60 vCPUs (AMD EPYC)."]}